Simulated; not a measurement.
{"formula": "La3Fe2P2N3", "space_group": "I4/mmm", "property": "magnetic ground state among collinear orders", "method": {"name": "r²SCAN", "program": "dft", "known_error": "On metals of V to Ni other than oxides and halides in our tests, it told rightly whether a magnet has a net moment or is an antiferromagnet in 82 of 96, made strong magnets' net moments 14% too large on average, and gave moments to 13 of 22 that have no magnetic order. Its competing phases and elements may have used any of our builds. Put on one zero, their energies agreed within 0.13 meV per atom in nine of ten, but about one magnetic run in fifty ended in another state."}, "notes": ["The moments are spins alone, and a site's is that within a sphere whose radius is about 0.4 of its atom's shortest bond.", "Plain r²SCAN's moments in the antiferromagnetic metals that we tested were about right where the measured ones are large, but 1 to 2 μB too high where those are about 2 μB or less. Plain r²SCAN also gives moments, small or large, to many metals that have no magnetic order.", "In square sheets of Fe in tetrahedra, r²SCAN gives moments that are too large, and often a gap. Real crystals with such sheets are mostly metals, with smaller moments or, as in FeSe and LiFeAs, no magnetic order."], "caution": "Some of these results are doubtful; see the notes after them.", "structure": {"cell": {"a": 3.789, "c": 21.414}, "sites": [["La", "2a", 0, 0, 0], ["La", "4e", 0, 0, 0.3764], ["Fe", "4d", 0, 0.5, 0.25], ["P", "4e", 0, 0, 0.1965], ["N", "2b", 0, 0, 0.5], ["N", "4e", 0, 0, 0.1161]], "relaxed_in": "r²SCAN", "starting_structure": "a guess, made by putting other elements into another crystal's structure, and relaxing or resizing it with learned potentials"}, "values": {"magnetic_order": "antiferromagnetic", "kind_of_order_is_decided_in_this_method": true, "net_moment_μB_per_formula_unit": 0.0, "site_moments_μB": {"Fe": [0.84, -0.84]}, "list_of_orders": [{"order": "spins opposed in half of the Fe–Fe pairs at 2.68 Å, half at 3.79 Å and half at 10.65 Å (0.6 μB on Fe)", "energy_meV_per_magnetic_atom": -9.5}, {"order": "spins opposed in half of the Fe–Fe pairs at 2.68 Å, all at 3.79 Å and all at 10.65 Å", "energy_meV_per_magnetic_atom": -7.9}, {"order": "the ground state's order (spins opposed in half of the Fe–Fe pairs at 2.68 Å, all at 3.79 Å and none at 10.65 Å)", "energy_meV_per_magnetic_atom": -7.8}, {"order": "spins opposed in 1/4 of the Fe–Fe pairs at 2.68 Å, half at 3.79 Å and all at 10.65 Å (0.6 μB on Fe)", "energy_meV_per_magnetic_atom": -0.2}, {"order": "parallel spins (0.2 μB on Fe)", "energy_meV_per_magnetic_atom": 0}, {"order": "spins opposed in all of the Fe–Fe pairs at 2.68 Å, none at 3.79 Å and all at 10.65 Å (0.4 μB on Fe)", "energy_meV_per_magnetic_atom": 1.5}]}, "ground_state": {"method": "r²SCAN", "program": "dft", "energy_above_hull_meV_per_atom": 0}, "notes_on_the_results": {"notes": ["By their coarse meshes of k-points, the list's energies can be several meV off.", "Spins are opposed in half of the Fe–Fe pairs at 2.68 Å and in all at 3.79 Å. The spins form alternating (110) layers, 2.7 Å apart.", "This is the lowest state found from 14 collinear starts. The list's distances and energies, per Fe, are from rougher runs with fewer k-points, on the structure relaxed from parallel spins. With the two compared states relaxed and with the full k-points, this state lies 27 meV per Fe below parallel spins. The order that is lowest in the list has no final run to set against this one, so the pattern of the opposed spins is in doubt. The list leaves out further states, from 0.0 up.", "In its magnetic order, a distortion strains the crystal by up to 0.8%, which is averaged out in the structure that is given."]}}